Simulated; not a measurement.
{"formula": "MgZn6Ga2", "space_group": "Immm", "property": "plasma frequency and Fermi velocity", "method": {"name": "r²SCAN", "program": "The DFT code and BoltzTraP2 26.3.1", "known_error": "In our tests on 28 metals, its plasma frequencies missed the measured ones by 13% in the median and were mostly too high, most of all in the magnets Fe and FeSn, at 1.7 and 2.6 times the measured."}, "notes": ["BoltzTraP2 interpolated the bands from 1776 irreducible k-points. The sums over the Fermi surface are at 300 K, without spin–orbit coupling. The plasma frequency is Drude's, unscreened. All electrons are taken to have one mean free path λ, which isn't calculated. Correlations that make electrons heavier are left out."], "structure": {"cell": {"a": 3.063, "b": 7.475, "c": 12.743}, "sites": [["Mg", "2a", 0, 0, 0], ["Zn", "4h", 0, 0.1731, 0.5], ["Zn", "8l", 0, 0.3274, 0.3249], ["Ga", "4j", 0.5, 0, 0.3533]], "relaxed_in": "r²SCAN", "starting_structure": "a calculated one from the Alexandria database"}, "values": {"plasma_frequency_eV": 7.72, "rms_fermi_velocity_1e5_m_per_s": 11.0, "resistivity_times_mean_free_path_1e-16_ohm_m2": 9.58, "lowest_plasma_frequency_eV": 7.43, "highest_plasma_frequency_eV": 8.23, "resistivity_times_mean_free_path_along_best_axis_1e-16_ohm_m2": 8.35, "resistivity_times_mean_free_path_along_worst_axis_1e-16_ohm_m2": 10.6}, "ground_state": {"method": "r²SCAN", "program": "dft", "energy_above_hull_meV_per_atom": 101, "magnetic_order": "none"}, "notes_on_the_results": {"notes": ["The plasma frequency is 8.23 eV along b, 7.47 along a and 7.43 along c, with a root mean square of 7.72. On their own k-mesh, these sums have 0.31 states per eV and atom at the Fermi level.", "The resistivity times λ is 8.35 × 10⁻¹⁶ Ω m² along b, 10.0 along c and 10.6 along a, with a harmonic mean of 9.58."]}, "run_times": {"this_property": ["r²SCAN single point with band energies (9 atoms, 320 k-points, bands at 98 k-points): 32 s on 4 vCPUs (AMD EPYC).", "r²SCAN single point with band energies, 6 runs (9 atoms, 320 k-points): from 12 s (bands at 250 k-points) to 29 s (bands at 1,776 k-points) on 16 vCPUs (AMD EPYC), summing to 1.7 min.", "BoltzTraP2, band interpolation and Boltzmann transport, 4 runs (9 atoms, 7 bands): from 14 s (98 irreducible k-points) to 31 s (1,776 irreducible k-points) on 4 vCPUs (AMD EPYC), summing to 73 s.", "Together these used 34 vCPU-minutes."]}}